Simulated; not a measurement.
{"formula": "La5RhGe2", "space_group": "Pbam", "property": "Bader charges", "method": {"name": "r²SCAN, with Bader's analysis of the density", "program": "our DFT code", "known_error": "In our tests on over 100 crystals, our DFT code's and VASP's mean charges of an element differed by 0.01 e in the median, and by about 0.3 e at most, in perchlorates, where our DFT code's match a calculation with all the electrons."}, "notes": ["Sites are numbered by element in the order of the structure's list, and are given only where an element's atoms differ by 0.05 e or more.", "A Bader charge is not an oxidation state: in a salt it's usually smaller, and in an alloy it also counts how the atoms share the space.", "Our own script averages the atoms' charges, and gives any maximum of the density on a bond between two like atoms of a non-metal or metalloid to those atoms.", "Electrons between the atoms, as in an electride, count as an atom's unless the density has a maximum there."], "caution": "The crystal's structure or ground state is in some doubt; see the notes after the results.", "structure": {"cell": {"a": 8.101, "b": 12.753, "c": 4.529}, "sites": [["La", "2a", 0, 0, 0], ["La", "4g", 0.1636, 0.2872, 0], ["La", "4h", 0.1822, 0.5692, 0.5], ["Rh", "2c", 0, 0.5, 0], ["Ge", "4h", 0.0586, 0.8293, 0.5]], "relaxed_in": "r²SCAN", "starting_structure": "a calculated one from the Alexandria database"}, "values": {"mean_charges_e": {"La": 1.18, "Rh": -2.04, "Ge": -1.93}, "charges_of_unlike_sites_e": {"La1": 1.06, "La2": 1.34, "La3": 1.08}, "mean_basin_volumes_Å3": {"La": 25.9, "Rh": 33.2, "Ge": 35.6}}, "ground_state": {"method": "r²SCAN", "program": "our DFT code", "energy_above_hull_meV_per_atom": 13, "magnetic_order": "ferromagnetic", "kind_of_order_is_decided_in_this_method": false}, "notes_on_the_results": {"notes": ["The remaining notes are on the crystal's structure and ground state.", "The crystal lies 13 meV per atom above another structure of this formula, one built by analogy with a form of Ce₅RhGe₂, in space group Pnma.", "The magnetic order is undecided, since a rougher run with opposed spins, which are slight within the atomic spheres, ended near or below parallel spins and wasn't followed up. DFT often gives a metal weak moments that the real one lacks, so this one's may not be real."]}, "run_times": {"this_property": ["Our DFT code, r²SCAN single point with Bader charges (16 atoms, 192 k-points, spin-polarised): 76 s on 16 vCPUs (AMD EPYC)."]}}